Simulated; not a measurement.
{"formula": "Mn2ScO6", "space_group": "P-31m", "property": "magnetocrystalline anisotropy and orbital moments", "method": {"name": "r²SCAN with spin–orbit coupling, by second variation with a local stand-in for r²SCAN's exchange–correlation kernel in the spins' response", "program": "dft", "known_error": "On 20 ferromagnetic metals in our tests, given their measured structures and orders, it had the measured easy direction for 15 and the anisotropy constant within a factor of two for 10, but another order can reverse its sign."}, "notes": ["The finest k-mesh has 4,608 points, with 62 empty bands and a smearing of 0.1 eV.", "The remaining notes are on the crystal's structure and ground state.", "r²SCAN+U can choose the wrong magnetic order, or give one to a crystal that really has none."], "caution": "The crystal's structure or ground state is in some doubt; see the notes after the results.", "values": {"anisotropy_constant_MJ_per_m3": null}, "structure": {"cell": {"a": 4.874, "c": 4.491}, "sites": [["Mn", "2c", "1/3", "2/3", 0], ["Sc", "1b", 0, 0, 0.5], ["O", "6k", 0.3553, 0, 0.2279]], "relaxed_in": "r²SCAN+U (U = 1.7 eV on Mn)", "starting_structure": "a calculated one from the Alexandria database"}, "ground_state": {"method": "r²SCAN+U", "program": "dft", "energy_above_hull_meV_per_atom": 82, "magnetic_order": "ferromagnetic"}, "notes_on_the_results": {"notes": ["None of the figures below is given as a value, since it is an oxide or a halide that comes out as a metal, which is often false and then spoils the anisotropy.", "Spin–orbit coupling is added to the collinear state by second variation. In r²SCAN the spin moments within atomic spheres are Mn 2.36, Sc 0.03, O −0.07 μB. This calculation leaves out the U, so its moments and gap differ from the ground state's. The net spin moment gives μ₀M = 0.63 T.", "The spins come out lying in the plane at right angles to c. Along c they cost 0.0210 meV per magnetic atom more, so K = −0.073 MJ/m³, to within about 0.009 from the k-points and their smearing.", "Orbital moments within atomic spheres, in second variation, with the spins along c and then along [1 −1 0], and positive where parallel to the atom's spin: Mn −0.018 and −0.020 μB.", "The remaining notes are on the crystal's structure and ground state.", "The crystal comes out as a metal with its U, which suits insulators: a U favours moments, and an order of charges or orbitals that would open a gap can be missed."]}, "run_times": {"this_property": ["r²SCAN single point with force-theorem magnetic anisotropy, 2 runs (9 atoms, 576 k-points, spin-polarised): 19 s and 39 s (4,608-point k-mesh for the non-self-consistent bands) on 16 vCPUs (AMD EPYC).", "pymatgen, Ewald sums of magnetic dipoles: 1 s on 4 vCPUs (AMD EPYC).", "Together these used 16 vCPU-minutes."]}}